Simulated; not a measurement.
{"material": "amorphous Hf₆₆Al₁₉Ti₁₅ oxide", "family": "amorphous high-κ oxides", "design": {"base": "Hf", "second": "Al", "second_percent": 19, "third": "Ti", "third_percent": 15, "fourth": null, "fourth_percent": 0, "nitrogen": 0}, "nominal_atomic_percent": {"Al": 6.54, "Hf": 22.72, "O": 65.58, "Ti": 5.16}, "method": "One cell of this glass, which learned potentials quenched from the melt and DFT then relaxed. One cell's values scatter about the glass's. Springs kept the hot anions from pairing. So fast a quench leaves more disorder than a real glass has, and the composition may really crystallise or unmix. VASP then calculated the cells in r²SCAN+rVV10 at one k-point, without spin. A cell counts as relaxed if no force is over 0.15 eV/Å. A learned potential proposes how the ions follow a strain or a field, and directions in which it slides are pinned. That can leave one cell's modulus a fifth too high. The moduli are Voigt's averages, an upper bound. Neighbours are counted within 1.32 times the cation's usual distance to its three nearest anions, and their means are over the cations. The mean bond length averages each kind of bond's median. The formation energy is from the elements' crystals and molecules, whose runs had their own cutoff and k-meshes, with no correction. The electrons' responses are plain r²SCAN's. The spectrum is of independent electrons on a finer mesh, with the empty bands raised by HSE06's shift. Tauc's line is fitted where α is 30,000 to 200,000 per cm, and no gap is given where it ends well below the cells' lowest transitions. The index is at 633 nm, from ε∞ in a finite field, with that spectrum's dispersion.", "check_against_measurements": {"summary": "Against measurements on dense films and bulk glasses of oxides and oxynitrides, this method's mean error, and its root-mean-square error in a change, were: density 1% low and 5% (45 cases); Young's modulus 18% low and 21% (29 cases); index 1% high and 3% (34 cases); dielectric constant κ 3% low and 37% (76 cases); Tauc gap 13% low and 23% (31 cases, and 1 with no value). Over amorphous materials of all sorts, they were 1% high and 2% for 50 bond lengths, and 1% high and 13% for 53 coordination numbers. No formation energy or thermal conductivity was compared.", "properties": {"density": {"bar": "met", "least_change_taken_as_resolved": "12%"}, "Young's modulus": {"bar": "missed, with an error in a change of 21% (23% among films), against a bar of 11% and 64% for predicting no change", "least_change_taken_as_resolved": "26%"}, "refractive index": {"bar": "missed, with an error in a change of 4.1% among films, against a bar of 3.5% and 19% for predicting no change", "least_change_taken_as_resolved": "7%"}, "dielectric constant κ": {"bar": "missed, with an error in a change of 37% (45% among films), against a bar of 15% and 90% for predicting no change", "least_change_taken_as_resolved": "57%"}, "Tauc gap": {"bar": "missed, with an error in a change of 23%, against a bar of 9% and 39% for predicting no change", "least_change_taken_as_resolved": "26%"}, "mean bond length": {"bar": "missed, with an error in a change of 2.7% among films, against a bar of 2% and 22% for predicting no change", "least_change_taken_as_resolved": "4%"}, "mean coordination number": {"bar": "missed, with an error in a change of 13% (15% among films), against a bar of 10% and 69% for predicting no change", "least_change_taken_as_resolved": "17%"}}}, "atoms_in_the_cell": {"Al": 6, "Hf": 22, "O": 63, "Ti": 5}, "density_g_per_cm3": 7.613, "youngs_modulus_gpa": 146.161, "mean_coordination": 5.848, "mean_bond_length_angstrom": 2.037, "formation_energy_ev_per_atom": -3.577, "static_dielectric_constant": 17.114, "refractive_index": 2.06, "tauc_gap_ev": 4.109, "bulk_modulus_gpa": 125.864, "shear_modulus_gpa": 55.938, "electronic_dielectric_constant": 4.11, "hse06_gap_between_levels_at_gamma_ev": 4.325, "failures": [], "structure_from_the_learned_potential": {"cubic_cell_side_angstrom": 10.534, "positions_angstrom": {"Al": [[6.671, 0.075, 2.162], [9.479, 6.135, 2.388], [0.797, 0.374, 10.269], [4.457, 0.273, 4.184], [7.619, 7.643, 6.797], [6.374, 10.324, 9.839]], "Hf": [[7.542, 3.411, 3.026], [7.001, 7.168, 3.646], [0.115, 6.767, 5.411], [9.479, 2.919, 5.444], [9.676, 0.939, 2.549], [3.868, 2.999, 2.789], [0.825, 10.078, 4.974], [1.846, 5.538, 2.372], [6.914, 2.775, 9.841], [3.086, 6.894, 8.025], [4.583, 7.722, 0.982], [7.531, 10.179, 5.096], [4.046, 0.38, 0.654], [9.011, 8.62, 0.639], [6.2, 2.319, 6.547], [3.327, 10.263, 8.05], [2.794, 3.759, 10.336], [2.686, 2.111, 6.058], [8.654, 0.475, 8.182], [3.884, 5.021, 5.47], [0.787, 4.6, 7.919], [9.957, 3.506, 0.082]], "O": [[4.049, 1.532, 7.424], [7.999, 9.762, 9.644], [2.346, 4.016, 6.641], [5.168, 6.314, 4.641], [0.135, 8.733, 6.409], [4.706, 3.782, 9.623], [9.722, 7.635, 9.322], [0.908, 6.629, 7.419], [4.228, 8.546, 7.224], [2.464, 0.554, 9.749], [2.288, 0.011, 6.327], [3.183, 2.146, 1.103], [2.73, 4.368, 3.883], [3.883, 9.176, 4.35], [7.239, 6.515, 8.091], [5.791, 6.892, 2.169], [8.257, 1.408, 6.375], [6.632, 1.075, 8.42], [9.442, 10.448, 4.447], [2.112, 8.571, 8.755], [1.014, 8.207, 4.077], [2.952, 7.191, 2.216], [6.785, 9.299, 3.447], [2.299, 5.397, 9.158], [4.593, 5.622, 7.328], [0.607, 1.778, 5.74], [9.285, 5.378, 0.794], [8.11, 9.372, 6.961], [0.006, 10.354, 8.717], [3.108, 9.324, 1.293], [7.558, 7.364, 0.14], [10.215, 4.63, 6.148], [8.398, 10.317, 1.529], [6.414, 8.199, 5.582], [8.025, 5.386, 3.23], [8.704, 7.055, 5.486], [3.494, 4.652, 1.478], [4.656, 3.182, 5.493], [6.531, 3.698, 7.92], [1.125, 3.059, 9.232], [8.802, 2.233, 9.227], [0.427, 9.44, 0.692], [0.516, 7.11, 1.625], [9.655, 2.796, 3.474], [8.703, 7.737, 2.511], [6.981, 4.834, 10.116], [4.56, 6.77, 9.686], [5.663, 3.573, 2.703], [0.049, 1.579, 0.79], [7.55, 1.26, 3.278], [6.091, 1.24, 0.389], [9.63, 4.756, 8.958], [0.187, 5.679, 3.664], [1.082, 4.212, 1.065], [4.943, 0.759, 2.583], [5.742, 0.58, 5.384], [8.172, 2.947, 1.083], [7.445, 3.346, 5.135], [0.979, 10.484, 2.972], [2.882, 6.824, 5.854], [5.793, 9.439, 0.948], [4.73, 9.973, 9.419], [3.164, 1.51, 4.202]], "Ti": [[4.461, 7.941, 5.47], [5.635, 5.259, 8.845], [8.341, 6.103, 9.722], [0.354, 8.458, 8.224], [1.484, 8.608, 2.174]]}}, "structure_relaxed_by_dft": {"cubic_cell_side_angstrom": 10.519, "positions_angstrom": {"Al": [[6.66, 0.079, 2.155], [9.463, 6.128, 2.394], [0.8, 0.381, 10.243], [4.438, 0.27, 4.179], [7.614, 7.636, 6.792], [6.383, 10.294, 9.834]], "Hf": [[7.523, 3.413, 3.022], [6.992, 7.162, 3.657], [0.133, 6.756, 5.406], [9.45, 2.929, 5.437], [9.658, 0.946, 2.549], [3.852, 2.989, 2.791], [0.83, 10.066, 4.957], [1.835, 5.521, 2.36], [6.881, 2.771, 9.834], [3.077, 6.882, 8.03], [4.575, 7.698, 0.986], [7.523, 10.171, 5.091], [4.051, 0.377, 0.651], [9.016, 8.608, 0.65], [6.169, 2.308, 6.534], [3.335, 10.25, 8.04], [2.794, 3.734, 10.321], [2.669, 2.109, 6.053], [8.643, 0.49, 8.171], [3.87, 5.015, 5.457], [0.792, 4.594, 7.91], [9.932, 3.497, 0.076]], "O": [[4.056, 1.542, 7.411], [8.015, 9.758, 9.64], [2.343, 4.017, 6.629], [5.169, 6.309, 4.642], [0.147, 8.721, 6.386], [4.72, 3.75, 9.634], [9.718, 7.619, 9.307], [0.915, 6.621, 7.42], [4.222, 8.53, 7.212], [2.471, 0.558, 9.729], [2.277, 0.02, 6.334], [3.172, 2.132, 1.108], [2.72, 4.369, 3.875], [3.857, 9.159, 4.335], [7.212, 6.503, 8.076], [5.791, 6.88, 2.169], [8.224, 1.406, 6.358], [6.622, 1.073, 8.422], [9.434, 10.43, 4.432], [2.112, 8.57, 8.734], [1.027, 8.192, 4.062], [2.952, 7.168, 2.201], [6.776, 9.288, 3.441], [2.3, 5.377, 9.154], [4.573, 5.599, 7.324], [0.588, 1.772, 5.739], [9.267, 5.369, 0.803], [8.109, 9.361, 6.958], [0.016, 10.363, 8.692], [3.114, 9.309, 1.296], [7.552, 7.36, 0.136], [10.206, 4.629, 6.141], [8.39, 10.297, 1.539], [6.407, 8.199, 5.582], [8.008, 5.382, 3.23], [8.698, 7.047, 5.482], [3.488, 4.641, 1.471], [4.632, 3.167, 5.455], [6.505, 3.689, 7.903], [1.123, 3.042, 9.204], [8.786, 2.253, 9.196], [0.439, 9.427, 0.672], [0.515, 7.1, 1.624], [9.636, 2.802, 3.471], [8.69, 7.727, 2.51], [6.98, 4.824, 10.093], [4.548, 6.762, 9.671], [5.649, 3.558, 2.665], [0.045, 1.574, 0.781], [7.537, 1.263, 3.279], [6.103, 1.22, 0.411], [9.622, 4.763, 8.951], [0.178, 5.666, 3.662], [1.08, 4.196, 1.052], [4.934, 0.755, 2.583], [5.72, 0.574, 5.378], [8.158, 2.94, 1.08], [7.421, 3.35, 5.12], [0.98, 10.472, 2.955], [2.872, 6.812, 5.848], [5.786, 9.417, 0.949], [4.742, 9.963, 9.396], [3.135, 1.495, 4.199]], "Ti": [[4.45, 7.935, 5.465], [5.634, 5.251, 8.818], [8.335, 6.089, 9.717], [0.352, 8.458, 8.209], [1.494, 8.602, 2.166]]}}, "run_times": ["melt and quench on the learned potential PET-MAD-S 1.6 (with VASP's single points, to correct its pressure), 6 runs (96 to 101 atoms): 4,054 to 19,964 s each on 4 vCPUs (AMD EPYC, Intel Xeon).", "r²SCAN+rVV10 relaxation in VASP, 6 runs (96 to 101 atoms): 464 to 2,108 s each on 16 vCPUs (AMD EPYC, Intel Xeon).", "r²SCAN response to a field in VASP, 4 runs (96 to 101 atoms): 1,129 to 1,856 s each on 16 vCPUs (AMD EPYC).", "r²SCAN+rVV10 force constants in VASP, 4 runs (96 to 101 atoms): 753 to 1,226 s each on 16 vCPUs (AMD EPYC).", "r²SCAN+rVV10 elastic constants in VASP, 6 runs (96 to 101 atoms): 1,473 to 3,619 s each on 16 vCPUs (AMD EPYC).", "HSE06 levels in VASP, 4 runs (96 to 101 atoms): 159 to 281 s each on 16 vCPUs (AMD EPYC, Intel Xeon).", "r²SCAN optical spectrum in VASP, 4 runs (96 to 101 atoms): 527 to 1,198 s each on 16 vCPUs (AMD EPYC)."]}